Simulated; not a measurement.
{"formula": "Mg2CdPuO6", "space_group": "R3", "property": "band gap", "method": {"name": "HSE06, without phonons or spin–orbit coupling", "program": "dft", "known_error": "We have no test on such magnets, and in our tests on four magnetic dioxides of actinides HSE06 missed the measured gap by 0.3 eV on average."}, "notes": ["Spin–orbit coupling, which is left out, splits a partly filled f shell, and may change this gap markedly.", "Coordinates of k are in the reciprocal axes of the conventional cell.", "The remaining notes are on the crystal's structure and ground state.", "A partly filled 5f shell has several states in r²SCAN, and a calculation can end in one that is up to 0.1 eV per atom above the lowest, with another gap and another ranking of the magnetic orders.", "r²SCAN puts the filled 5f levels of plutonium too high and the empty ones too low, so the real gap may be much wider than r²SCAN's, as it was by 1.5 to 2 eV in our tests of three dioxides.", "r²SCAN can choose the wrong magnetic order, or give one to a crystal that really has none."], "caution": "The crystal's structure or ground state is in some doubt; see the notes after the results.", "values": {"band_gap_eV": 2.58, "gap_type": "direct", "valence_top_at": "zone-boundary point k = (0.5, 0, 0.5)", "conduction_bottom_at": "zone-boundary point k = (0.5, 0, 0.5)", "least_direct_gap_eV": 2.58, "band_gap_with_spin_orbit_eV": null}, "structure": {"cell": {"a": 5.387, "c": 14.547}, "sites": [["Mg", "3a", 0, 0, 0], ["Mg", "3a", 0, 0, 0.4866], ["Cd", "3a", 0, 0, 0.2077], ["Pu", "3a", 0, 0, 0.6928], ["O", "9b", 0.0162, 0.3496, 0.7598], ["O", "9b", 0.0285, 0.6343, 0.2667]], "relaxed_in": "r²SCAN", "starting_structure": "a calculated one from the Alexandria database"}, "ground_state": {"method": "r²SCAN", "program": "dft", "energy_above_hull_meV_per_atom": 50, "band_gap_eV": 0.83, "band_gap_with_spin_orbit_eV": 1.26, "magnetic_order": "ferromagnetic"}, "notes_on_the_results": {"notes": ["Both edges belong to the majority spin.", "The conduction bands are as low at a point near k = (0.5, −0.25, 0.75), to within 0.01 eV.", "HSE06 with spin–orbit coupling isn't set up here for magnets. The change that the coupling makes in r²SCAN would leave a gap of 3.01 eV, but what it does to this partly filled shell there needn't hold in HSE06.", "The remaining notes are on the crystal's structure and ground state.", "The ground state's moments on plutonium are the spins alone, without the orbital moments that spin–orbit coupling brings. The real moments on plutonium, and their order, may be quite different, or they may vanish.", "In a run with spin–orbit coupling, the spin density nearly cancels within each atom and over the cell, but it doesn't vanish. The magnetic orders were compared without the coupling, which can change which is lowest.", "A run with spin–orbit coupling can settle in several states, so it was started both afresh and from the saved density of a run without the coupling. A further start, from very small moments on Pu, ended 38 meV per Pu atom below the lower of those, which had a gap of 0.55 eV. So that further start gives the values with the coupling. In the state that is given, Pu's spin density nearly cancels within the atom, so its moment may exist only without the coupling. These starts can't rule out a still lower state. Each run that read the density was on the DFT code, and its time includes a repeat of the run that saved it."]}, "run_times": {"this_property": ["HSE06 single point with band energies, 2 runs (10 atoms, 4×4×4 k-mesh, bands at 3 k-points, spin-polarised): 85 s to 5.7 min each on 16 vCPUs.", "PBEsol+U single point, 2 runs (10 atoms, 25 k-points, spin-polarised): 12 to 17 s each on 4 vCPUs (Intel Xeon).", "PBEsol+U search for the lowest filling of the orbitals (10 atoms, 25 k-points, spin-polarised, light settings): 2.5 min on 4 vCPUs (Intel Xeon).", "Together these used 2.1 vCPU-hours."]}}